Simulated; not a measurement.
{"formula": "YCoGe3", "space_group": "I4mm", "property": "electric field gradients and quadrupole couplings", "method": {"name": "r²SCAN", "program": "dft", "known_error": "In our tests on 74 crystals, 83 quadrupole couplings of various elements lay typically 10% from the measured ones, and within 25% four times in five, though small ones can be far off."}, "notes": ["The gradients are for atoms at rest. Vzz is the tensor's principal value of largest size. A coupling is the size of eQVzz/h, for the isotope's tabulated quadrupole moment Q (Stone, IAEA, INDC(NDS)-0833, 2021). A site's number counts its element's sites in the structure's order.", "The remaining notes are on the crystal's structure and ground state.", "r²SCAN puts the magnetic metals Cr, Fe and Co too low in energy beside many of their compounds, so one that has been made can seem unstable, most of all where that element is among its competing phases."], "caution": "Some of these results are doubtful; see the notes after them.", "structure": {"cell": {"a": 4.236, "c": 9.738}, "sites": [["Y", "2a", 0, 0, 0], ["Co", "2a", 0, 0, 0.332], ["Ge", "2a", 0, 0, 0.5615], ["Ge", "4b", 0, 0.5, 0.238]], "relaxed_in": "r²SCAN", "starting_structure": "a calculated one from the Alexandria database"}, "values": {"sites": {"Y": {"Vzz_1e21_V_per_m2": 0.27, "asymmetry": 0.0}, "Co": {"Vzz_1e21_V_per_m2": -2.66, "asymmetry": 0.0, "Vzz_axis": "along c (towards a neighbouring Ge)", "isotope": "59Co", "quadrupole_coupling_size_MHz": 27.0, "highest_NQR_line_MHz": 5.78}, "Ge1": {"Vzz_1e21_V_per_m2": -8.69, "asymmetry": 0.0, "isotope": "73Ge", "quadrupole_coupling_size_MHz": 41.2, "highest_NQR_line_MHz": 6.87}, "Ge2": {"Vzz_1e21_V_per_m2": 15.9, "asymmetry": 0.5, "isotope": "73Ge", "quadrupole_coupling_size_MHz": 75.3, "highest_NQR_line_MHz": 12.3}}}, "ground_state": {"method": "r²SCAN", "program": "dft", "energy_above_hull_meV_per_atom": 31, "magnetic_order": "none"}, "notes_on_the_results": {"notes": ["By Löwdin's projections, Co's d orbitals hold 8.06 electrons, and dxy + dx²−y² − (dxz + dyz)/2 − dz² is −0.06, with z along the axis of Vzz. These counts move charge from anions to cations, so they compare only between sites with like neighbours, and to about 0.03 electron. A positive imbalance makes Vzz more positive, but uneven p orbitals, which aren't counted, often outweigh it.", "At Y, Ge1 and Ge2, a coarser mesh of k-points may change the gradient by up to a quarter, or by 0.04 × 10²¹ V/m² where it is small.", "The remaining notes are on the crystal's structure and ground state.", "The crystal lies 31 meV per atom above another structure of this formula, one built by analogy with a form of YNiGe₃, in space group Cmmm."]}, "run_times": {"this_property": ["r²SCAN single point with electric field gradients, 2 runs (5 atoms): 24 s (2,025 k-points) and 57 s (4,500 k-points) on 4 vCPUs.", "r²SCAN single point (5 atoms, 972 k-points): 35 s on 4 vCPUs (Intel Xeon).", "Together these used 7.7 vCPU-minutes."]}}